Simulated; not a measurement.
{"formula": "MnAs4S7", "space_group": "C2/m", "property": "electronic permittivity and Born charges", "method": {"name": "HSE06 perturbation theory, with the ions held, on the structure from r²SCAN+rVV10, in its magnetic order", "program": "dft", "known_error": "In our tests of HSE06 on 15 magnetic insulators, beside four in which it gave no value or didn't finish, the electronic permittivity was typically 6% from the measured one, and no crystal's mean error was much over 10%, except in two compounds of Eu, whose values were 20 and 51% too high, but no tested crystal was made of layers or chains."}, "notes": ["The indices and the reflectance, at normal incidence, hold well below the gap and above the vibrations, and the polarisability is by Clausius and Mossotti's relation. A single permittivity is a mean over directions, and the single index and the reflectance follow from the mean electronic permittivity. The principal indices are listed lowest first, and the birefringence is their spread.", "Tensors have x along a and y in the plane of a and b, and a Born tensor is that of the atom at its site's listed position, with a row for each direction of the field. An element's sites are numbered in the structure's order.", "The remaining notes are on the crystal's structure and ground state.", "Without a U, the gap in r²SCAN+rVV10 of a compound with moments on an open d shell can be several times too narrow.", "r²SCAN+rVV10 can choose the wrong magnetic order, or give one to a crystal that really has none."], "caution": "Some of these results are doubtful; see the notes after them.", "structure": {"cell": {"a": 12.317, "b": 3.622, "c": 11.679, "beta": 106.3}, "sites": [["Mn", "2a", 0, 0, 0], ["As", "4i", 0.1268, 0, 0.4483], ["As", "4i", 0.337, 0, 0.1481], ["S", "2d", 0, 0.5, 0.5], ["S", "4i", 0.0285, 0, 0.7968], ["S", "4i", 0.2638, 0, 0.6305], ["S", "4i", 0.348, 0, 0.9562]], "relaxed_in": "r²SCAN+rVV10", "starting_structure": "a guess, made by putting other elements into another crystal's structure, and relaxing or resizing it with learned potentials"}, "values": {"electronic_permittivity": 14.2, "refractive_index": 3.77, "principal_refractive_indices": [2.741, 3.807, 4.548], "birefringence": 1.806, "reflectance_below_the_gap": 0.337, "electronic_polarisability_Å3_per_formula_unit": 48.7, "electronic_permittivity_tensor": [[14.5, 0, 0.56], [0, 20.7, 0], [0.56, 0, 7.56]], "born_charges_e": [{"site": "Mn", "mean": 2.52, "tensor": [[3.6, 0, -0.88], [0, 2.6, 0], [-0.57, 0, 1.36]]}, {"site": "As1", "mean": 7.05, "tensor": [[8.21, 0, 2.08], [0, 10.36, 0], [0.27, 0, 2.6]]}, {"site": "As2", "mean": 3.58, "tensor": [[2.6, 0, 0.44], [0, 5.72, 0], [0.78, 0, 2.41]]}, {"site": "S1", "mean": -6.05, "tensor": [[-7.13, 0, 0.69], [0, -10.06, 0], [0.84, 0, -0.96]]}, {"site": "S2", "mean": -2.53, "tensor": [[-1.94, 0, -0.54], [0, -4.14, 0], [-0.94, 0, -1.52]]}, {"site": "S3", "mean": -3.99, "tensor": [[-4.55, 0, -1.49], [0, -5.61, 0], [-0.05, 0, -1.81]]}, {"site": "S4", "mean": -2.34, "tensor": [[-2.55, 0, -0.39], [0, -2.6, 0], [-0.19, 0, -1.87]]}]}, "ground_state": {"method": "r²SCAN+rVV10", "program": "dft", "energy_above_hull_meV_per_atom": 66, "magnetic_order": "antiferromagnetic"}, "notes_on_the_results": {"notes": ["Those differ slightly, which adds to the error of any difference between the runs, and can by itself fail a check.", "The field's first k-mesh was too coarse, so HSE06's response is from a finer one.", "Light that passes straight through the layers has indices of 3.796 and 4.548, which differ by 0.752.", "Where the gap without exact exchange is narrow or closed, as it is here, HSE06's electronic permittivity can be far off.", "The structure's stability wasn't tested in HSE06. In r²SCAN+rVV10 a vibration at Γ is imaginary, at 175i cm⁻¹."]}, "run_times": {"this_property": ["HSE06 single point (24 atoms, 20 k-points, spin-polarised): 76 s on 16 vCPUs (Intel Xeon).", "HSE06 DFPT permittivity and Born charges with their ground state (24 atoms, 20 k-points, spin-polarised): 94 min on 32 vCPUs (Intel Xeon).", "PBEsol+U single point, 2 runs (24 atoms, spin-polarised): 14 s (40 k-points) and 17 s (96 k-points) on 16 vCPUs (Intel Xeon).", "PBEsol+U single point with band energies, 3 runs (24 atoms, 96 k-points, spin-polarised): from 16 s (bands at 30 k-points) to 69 s (bands at 114 k-points) on 16 vCPUs, summing to 2.2 min.", "HSE06 DFPT permittivity and Born charges with their ground state (24 atoms, 60 k-points, further k-points of its own for the field's response, spin-polarised): 3.0 h on 32 vCPUs (Intel Xeon).", "Together these used 148 vCPU-hours."]}}